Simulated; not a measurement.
{"formula": "ZnCrTeO6", "space_group": "P-31c", "property": "infrared spectrum", "method": {"name": "r²SCAN, from the harmonic vibrations at Γ and the Born charges, with those charges from Berry phases, and with the electronic permittivity in HSE06", "program": "dft", "known_error": "In our tests of r²SCAN on 200 measured infrared and Raman lines of 41 crystals, half of the frequencies were within 1.6% and nine in ten within 7%, soft ones worst, but no intensity was compared with a measurement; none of those tests was on a magnet."}, "notes": ["In our tests HSE06's electronic permittivity was 5% below the measured one in MnO, and 7 to 25% below PBEsol+U's in four oxides.", "By symmetry, the optical modes are 3A1g + 8Eg, seen in Raman spectra alone; 5A2u + 9Eu, seen in infrared spectra alone; and 4A1u + 5A2g, seen in neither.", "Only a few kinds of bond are examined in naming a mode's motion, so it may also stretch others.", "The magnetic order has less symmetry than the atoms, and the modes are averaged over its domains, so any splitting that it causes is left out.", "The lines are at their harmonic, transverse frequencies. Stability away from Γ wasn't calculated. Intensities are areas, averaged over directions and for a mole of the formula as it's written. A relative one has the largest as 100, and is null where symmetry forbids the line. Brackets give the direction of the field that is absorbed. Only the main shares of the kinetic energy are given.", "The values leave out spin–orbit coupling.", "The remaining notes are on the crystal's structure and ground state.", "r²SCAN can choose the wrong magnetic order, or give one to a crystal that really has none."], "caution": "The crystal's structure or ground state is in some doubt; see the notes after the results.", "values": {"infrared_active_lines": 14, "strongest_line_cm-1": 486, "its_intensity_km_per_mol": 2724, "total_intensity_km_per_mol": 7360, "highest_polar_longitudinal_frequency_cm-1": 734, "lines": [{"frequency_cm-1": 76, "symmetry": "Eg", "relative_intensity": null, "raman_active": true, "kinetic_energy": "Te 49%, O 32%, Cr 19%"}, {"frequency_cm-1": 129, "symmetry": "Eu (⊥ c)", "relative_intensity": 0, "raman_active": false, "kinetic_energy": "Zn 98%"}, {"frequency_cm-1": 139, "symmetry": "A2u (∥ c)", "relative_intensity": 9, "raman_active": false, "kinetic_energy": "Zn 77%"}, {"frequency_cm-1": 140, "symmetry": "A2g", "relative_intensity": null, "raman_active": false, "kinetic_energy": "Te 85%"}, {"frequency_cm-1": 151, "symmetry": "Eu (⊥ c)", "relative_intensity": 8, "raman_active": false, "kinetic_energy": "Zn 81%"}, {"frequency_cm-1": 177, "symmetry": "A2g", "relative_intensity": null, "raman_active": false, "kinetic_energy": "Cr 74%, O 24%"}, {"frequency_cm-1": 178, "symmetry": "A2u (∥ c)", "relative_intensity": 0, "raman_active": false, "kinetic_energy": "Cr 51%, Te 35%"}, {"frequency_cm-1": 184, "symmetry": "A1u", "relative_intensity": null, "raman_active": false, "kinetic_energy": "Zn 99%"}, {"frequency_cm-1": 237, "symmetry": "Eu (⊥ c)", "relative_intensity": 6, "raman_active": false, "kinetic_energy": "O 96%"}, {"frequency_cm-1": 290, "symmetry": "Eg", "relative_intensity": null, "raman_active": true, "kinetic_energy": "O 92%"}, {"frequency_cm-1": 292, "symmetry": "A2u (∥ c)", "relative_intensity": 0, "raman_active": false, "kinetic_energy": "O 88%"}, {"frequency_cm-1": 327, "symmetry": "A2g", "relative_intensity": null, "raman_active": false, "kinetic_energy": "O 94%"}, {"frequency_cm-1": 328, "symmetry": "Eu (⊥ c)", "relative_intensity": 57, "raman_active": false, "kinetic_energy": "O 77%, Te 23%"}, {"frequency_cm-1": 350, "symmetry": "Eg", "relative_intensity": null, "raman_active": true, "kinetic_energy": "O 72%, Te 27%"}, {"frequency_cm-1": 364, "symmetry": "A1u", "relative_intensity": null, "raman_active": false, "kinetic_energy": "O 100%"}, {"frequency_cm-1": 390, "symmetry": "Eu (⊥ c)", "relative_intensity": 3, "raman_active": false, "kinetic_energy": "Cr 60%, O 21%, Te 18%"}, {"frequency_cm-1": 397, "symmetry": "A1g", "relative_intensity": null, "raman_active": true, "kinetic_energy": "O 100%"}, {"frequency_cm-1": 401, "symmetry": "Eg", "relative_intensity": null, "raman_active": true, "kinetic_energy": "Cr 61%, O 30%"}, {"frequency_cm-1": 486, "symmetry": "Eu (⊥ c)", "relative_intensity": 100, "raman_active": false, "kinetic_energy": "O 85%", "motion": "stretches Cr–O"}, {"frequency_cm-1": 489, "symmetry": "Eg", "relative_intensity": null, "raman_active": true, "kinetic_energy": "O 94%", "motion": "stretches Cr–O"}, {"frequency_cm-1": 514, "symmetry": "Eg", "relative_intensity": null, "raman_active": true, "kinetic_energy": "O 93%", "motion": "stretches Cr–O"}, {"frequency_cm-1": 519, "symmetry": "Eu (⊥ c)", "relative_intensity": 35, "raman_active": false, "kinetic_energy": "O 95%", "motion": "stretches Cr–O"}, {"frequency_cm-1": 548, "symmetry": "A2u (∥ c)", "relative_intensity": 15, "raman_active": false, "kinetic_energy": "O 83%, Cr 16%", "motion": "stretches Cr–O"}, {"frequency_cm-1": 549, "symmetry": "A2g", "relative_intensity": null, "raman_active": false, "kinetic_energy": "O 93%", "motion": "stretches Cr–O and Te–O"}, {"frequency_cm-1": 580, "symmetry": "Eg", "relative_intensity": null, "raman_active": true, "kinetic_energy": "O 95%", "motion": "stretches Te–O"}, {"frequency_cm-1": 598, "symmetry": "Eu (⊥ c)", "relative_intensity": 5, "raman_active": false, "kinetic_energy": "O 98%", "motion": "stretches Te–O"}, {"frequency_cm-1": 614, "symmetry": "A2u (∥ c)", "relative_intensity": 25, "raman_active": false, "kinetic_energy": "O 77%", "motion": "stretches Te–O"}, {"frequency_cm-1": 625, "symmetry": "A1u", "relative_intensity": null, "raman_active": false, "kinetic_energy": "O 100%", "motion": "stretches Cr–O"}, {"frequency_cm-1": 630, "symmetry": "A1g", "relative_intensity": null, "raman_active": true, "kinetic_energy": "O 100%", "motion": "stretches Cr–O"}, {"frequency_cm-1": 661, "symmetry": "Eg", "relative_intensity": null, "raman_active": true, "kinetic_energy": "O 93%", "motion": "stretches Te–O"}, {"frequency_cm-1": 671, "symmetry": "A1u", "relative_intensity": null, "raman_active": false, "kinetic_energy": "O 100%", "motion": "stretches Te–O"}, {"frequency_cm-1": 682, "symmetry": "A1g", "relative_intensity": null, "raman_active": true, "kinetic_energy": "O 100%", "motion": "stretches Te–O"}, {"frequency_cm-1": 683, "symmetry": "Eu (⊥ c)", "relative_intensity": 7, "raman_active": false, "kinetic_energy": "O 93%", "motion": "stretches Te–O"}, {"frequency_cm-1": 719, "symmetry": "A2g", "relative_intensity": null, "raman_active": false, "kinetic_energy": "O 74%, Cr 15%", "motion": "stretches Te–O and Cr–O"}]}, "structure": {"cell": {"a": 5.012, "c": 8.952}, "sites": [["Zn", "2b", 0, 0, 0], ["Cr", "2c", "1/3", "2/3", 0.25], ["Te", "2d", "2/3", "1/3", 0.25], ["O", "12i", 0.0026, 0.3572, 0.134]], "relaxed_in": "r²SCAN", "starting_structure": "a calculated one from the Alexandria database"}, "ground_state": {"method": "r²SCAN", "program": "dft", "energy_above_hull_meV_per_atom": 62, "magnetic_order": "ferromagnetic"}, "notes_on_the_results": {"notes": ["The Born charges, as means over directions and each element's atoms, are 2.79 for Zn, 4.23 for Cr, 5.20 for Te and −2.04 for O. A line's dipole needn't follow from the mean Born charges, since their principal values run from 2.95 to 4.86 for Cr, from 2.82 to 6.39 for Te and from −3.04 to −1.05 for O.", "The remaining notes are on the crystal's structure and ground state.", "A distortion to a lower symmetry strains the crystal by up to 1.3% and shifts atoms by up to 0.08 Å, which is averaged out in the structure that is given.", "Without a U, the gap in r²SCAN of a compound with moments on an open d shell can be several times too narrow."]}, "run_times": {"this_property": ["r²SCAN finite-difference Γ-point phonons with their ground state (18 atoms, 180 k-points, spin-polarised): 9.5 min on 16 vCPUs (AMD EPYC).", "r²SCAN single point with Berry-phase polarisation, 30 runs (18 atoms, 320 k-points, spin-polarised): 22 to 65 s each on 16 vCPUs (AMD EPYC), summing to 25 min.", "HSE06 single point (18 atoms, 48 k-points, spin-polarised): 49 s on 16 vCPUs (AMD EPYC).", "HSE06 DFPT permittivity and Born charges with their ground state (18 atoms, 48 k-points, further k-points of its own for the field's response, spin-polarised): 5.3 min on 32 vCPUs (AMD EPYC).", "Together these used 12 vCPU-hours."]}}